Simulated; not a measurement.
{"formula": "RhIrBi6", "space_group": "P-1", "property": "relaxed structure and formation energy", "method": {"name": "r²SCAN+rVV10", "program": "dft"}, "notes": ["The hull is built from a list of measured and predicted phases of these elements, in the same method. Most of those were relaxed by a learned potential and then loosely by DFT, which in a few left the potential's cell as it was.", "In our tests the cohesive energies of 22 transition metals missed by 0.4 eV per atom on average, and a compound carries its elements' errors in proportion.", "Without spin–orbit coupling, which lowers free atoms of Tl, Pb, Bi and Po, the cohesive energy is too high.", "The states at the Fermi level are averaged over about 0.1 eV.", "A label such as Bi1 counts that element's sites, in the structure's order.", "The formation energy is relative to fcc Rh, fcc Ir and rhombohedral Bi."], "values": {"formation_energy_eV_per_atom": -0.012, "energy_above_hull_meV_per_atom": 102, "cohesive_energy_eV_per_atom": 3.6, "band_gap_eV": 0.0, "states_at_fermi_level_per_eV_per_atom": 0.47, "unenhanced_sommerfeld_coefficient_mJ_per_K2_per_mol_of_atoms": 1.11, "density_g_per_cm3": 11.89, "volume_Å3_per_atom": 27.04, "magnetic_order": "none", "formation_energy_with_spin_orbit_eV_per_atom": 0.032, "band_gap_with_spin_orbit_eV": 0.0, "states_at_fermi_level_with_spin_orbit_per_eV_per_atom": 0.45, "dimensions_of_bonding": 3, "is_polar": false, "nearest_neighbours_Å": {"Rh–Bi": 2.7, "Ir–Bi": 2.73}, "neighbours": {"Rh": "6 Bi (2 at 2.70, 2 at 2.75 and 2 at 2.76 Å) [octahedron, angles 82 to 98°]", "Ir": "6 Bi (4 at 2.73 and 2 at 2.75 Å) [octahedron, angles 81 to 99°]", "Bi1": "1 Rh at 2.70 Å, 1 Ir at 2.73 Å and 2 Bi at 3.05 and 3.14 Å", "Bi2": "1 Ir at 2.73 Å, 1 Rh at 2.75 Å and 2 Bi at 3.00 and 3.14 Å", "Bi3": "1 Ir at 2.75 Å, 1 Rh at 2.76 Å (Ir–Bi–Rh 120°) and 2 Bi at 3.14 Å"}, "lowest_mixture_of_other_formulas": [{"formula": "IrBi3", "space_group": "Im-3", "share_of_atoms": 0.5, "formation_energy_eV_per_atom": -0.052, "structure_is_by_analogy": true}, {"formula": "RhBi2", "space_group": "P2_1/c", "share_of_atoms": 0.375, "formation_energy_eV_per_atom": -0.232, "structure_is_from": "the Materials Project"}, {"formula": "Bi", "share_of_atoms": 0.125}], "energy_above_that_mixture_meV_per_atom": 101}, "structure": {"cell": {"a": 5.679, "b": 6.627, "c": 6.957, "alpha": 72.22, "beta": 67.17, "gamma": 65.51}, "sites": [["Rh", "1a", 0, 0, 0], ["Ir", "1h", 0.5, 0.5, 0.5], ["Bi", "2i", 0.064, 0.4025, 0.8058], ["Bi", "2i", 0.2297, 0.9138, 0.3118], ["Bi", "2i", 0.4905, 0.7335, 0.7696]], "relaxed_in": "r²SCAN+rVV10", "before_relaxation": {"source": "a calculated one from the Alexandria database", "space_group": "P-1", "cell": {"a": 6.149, "b": 6.498, "c": 6.874, "alpha": 68.46, "beta": 67.62, "gamma": 66.52}, "sites": [["Rh", "1a", 0, 0, 0], ["Ir", "1h", 0.5, 0.5, 0.5], ["Bi", "2i", 0.0668, 0.4228, 0.7742], ["Bi", "2i", 0.2222, 0.9298, 0.3057], ["Bi", "2i", 0.456, 0.7177, 0.7988]]}}, "notes_on_the_results": {"notes": ["DFT reaches this structure both by itself and after a learned potential has taken the relaxation's first steps. No distortion of lower symmetry was looked for, except any that an order of spins or orbitals brings, so the crystal may be unstable against one.", "The values with spin–orbit coupling rest on a further run, with no atom moved. All the others leave it out. In our tests on four compounds of Pb, formation energies lay 0.12 eV per atom below measured enthalpies on average without the coupling, and 0.03 below with it. The coupling's change in the states at the Fermi level is only rough, above all near a band's edge, since its tetrahedra aren't corrected for the bands' curvature.", "The crystal lies 102 meV per atom above another structure of this formula, one from Alexandria in space group C2/m. That structure has a formation energy of −0.114 eV per atom and 28.3 Å³ per atom, and is listed with 16 atoms in its primitive cell. On its own mesh of k-points, that structure's gap is zero in r²SCAN+rVV10.", "No lower state came from starting with parallel or opposed spins."], "on_the_method": {"known_error": "On compounds with a large volume per atom in our tests, it missed measured formation enthalpies by 0.06 eV per atom and volumes by 1.7% on average. Its competing phases and elements may have used any of our builds. Put on one zero, their energies agreed within 0.13 meV per atom in nine of ten, but about one magnetic run in fifty ended in another state."}}, "run_times": {"relaxation_and_ground_state": ["The learned potential PET-MAD, first guess at the structure, which DFT may not use (8 atoms): 15 s on 4 vCPUs (AMD EPYC).", "r²SCAN+rVV10 single point, 2 runs (8 atoms, 48 k-points, spin-polarised): 11 to 12 s each on 4 vCPUs (AMD EPYC).", "r²SCAN+rVV10 single point, 11 runs: from 4 s (8 atoms, 168 k-points, light settings) to 21 s (8 atoms, 432 k-points) on 16 vCPUs, summing to 1.7 min.", "r²SCAN+rVV10 relaxation, 3 runs (8 atoms): from 5 s (80 k-points, 5 steps) to 29 s (210 k-points, 8 steps) on 16 vCPUs, summing to 56 s.", "r²SCAN+rVV10 single point with band energies (8 atoms, 210 k-points, bands at 562 k-points): 12 s on 16 vCPUs (AMD EPYC).", "r²SCAN+rVV10 single point with density of states (8 atoms, 100 k-points, 800-point k-mesh for the density of states): 7 s on 16 vCPUs (AMD EPYC).", "r²SCAN+rVV10+SOC single point with density of states (8 atoms, 100 k-points, 800-point k-mesh for the density of states): 65 s on 16 vCPUs (Intel Xeon).", "Together these used 68 vCPU-minutes."]}}